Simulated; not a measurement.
{"formula": "NaInSiF6", "space_group": "P312", "property": "spin–orbit splittings at the band edges", "method": {"name": "r²SCAN with spin–orbit coupling", "program": "dft", "known_error": "In our tests on 11 semiconductors with no atom heavier than tellurium, r²SCAN's split-off energies were typically 5% under the measured ones (in Carrier and Wei, arXiv:cond-mat/0403409), while its gaps are usually too narrow, and its spin splittings have had only one test against measurement (Sakano et al., arXiv:1205.3005)."}, "notes": ["The bands, and so the gap, were made self-consistent with spin–orbit coupling, with no atom moved.", "Coordinates of k are in the reciprocal axes of the conventional cell.", "The remaining notes are on the crystal's structure and ground state.", "The gap of a halide in r²SCAN is typically 25 to 35% too narrow, by our tests."], "structure": {"cell": {"a": 5.485, "c": 5.573}, "sites": [["Na", "1a", 0, 0, 0], ["In", "1d", "1/3", "2/3", 0.5], ["Si", "1e", "2/3", "1/3", 0], ["F", "6l", 0.4096, 0.0831, 0.825]], "relaxed_in": "r²SCAN", "starting_structure": "a calculated one from the Alexandria database"}, "values": {"r²SCAN_gap_without_the_coupling_eV": 4.59, "r²SCAN_gap_with_the_coupling_eV": 4.56, "valence_top_at": "near k = (0.33, 0.33, 0.19)", "conduction_bottom_at": "M", "valence_spin_splitting_meV": 2, "conduction_spin_splitting_meV": 0, "conduction_spin_splitting_coefficient_α_eV_Å": "under 0.05"}, "ground_state": {"method": "r²SCAN", "program": "dft", "energy_above_hull_meV_per_atom": 35, "magnetic_order": "none"}, "notes_on_the_results": {"notes": ["Without the coupling, neither edge is a threefold level that lies clear of the other bands, so no split-off energy is given.", "Spins at the valence edge: the band's two branches lie 2.1 meV apart. The edge is a valley away from the k-points at which time reversal makes them meet, so it has no linear coefficient.", "Spins at the conduction edge: the band's two branches lie within 1 meV of each other. Near M they have no splitting that is linear in k, or one with a coefficient under 0.05 eV Å. The fit gives about 0.038, which is too small to be resolved here."]}, "run_times": {"this_property": ["r²SCAN+SOC single point with band energies (9 atoms, 81 k-points, with a search for the band edges over many further k-points): 29 s on 16 vCPUs (Intel Xeon)."]}}